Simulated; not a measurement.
{"formula": "RbInGeTe3", "space_group": "Cmcm", "property": "electric field gradients and quadrupole couplings", "method": {"name": "r²SCAN+rVV10", "program": "dft", "known_error": "In our tests on 74 crystals, 83 quadrupole couplings of various elements lay typically 10% from the measured ones, and within 25% four times in five, though small ones can be far off."}, "notes": ["The gradients are for atoms at rest. Vzz is the tensor's principal value of largest size. A coupling is the size of eQVzz/h, for the isotope's tabulated quadrupole moment Q (Stone, IAEA, INDC(NDS)-0833, 2021). A site's number counts its element's sites in the structure's order.", "Spin–orbit coupling is left out, which can move the gradients at and beside In and Te. In our tests it moved some heavy elements' by next to nothing, and Bi's in Bi₂Se₃ by over half.", "The remaining notes are on the crystal's structure and ground state.", "Without spin–orbit coupling, a narrow gap in r²SCAN+rVV10 of a compound of Sb, Te, Hg or Tl can be too wide as well as too narrow."], "values": {"sites": {"Rb": {"Vzz_1e21_V_per_m2": -1.27, "asymmetry": 0.39, "isotope": "87Rb", "quadrupole_coupling_size_MHz": 4.11, "highest_NQR_line_MHz": 2.11}, "In": {"Vzz_1e21_V_per_m2": -7.5, "asymmetry": 0.5, "Vzz_axis": "along c", "isotope": "115In", "quadrupole_coupling_size_MHz": 140, "highest_NQR_line_MHz": 22.8}, "Ge": {"Vzz_1e21_V_per_m2": 2.53, "asymmetry": 0.16, "isotope": "73Ge", "quadrupole_coupling_size_MHz": 12.0, "highest_NQR_line_MHz": 1.99}, "Te1": {"Vzz_1e21_V_per_m2": 8.63, "asymmetry": 0.57}, "Te2": {"Vzz_1e21_V_per_m2": 24.5, "asymmetry": 0.32}}}, "structure": {"cell": {"a": 4.467, "b": 16.128, "c": 11.415}, "sites": [["Rb", "4c", 0, 0.2501, 0.25], ["In", "4c", 0, 0.5425, 0.25], ["Ge", "4a", 0, 0, 0], ["Te", "4c", 0, 0.9339, 0.25], ["Te", "8f", 0, 0.3725, 0.542]], "relaxed_in": "r²SCAN+rVV10", "starting_structure": "a calculated one from the Open Quantum Materials Database"}, "ground_state": {"method": "r²SCAN+rVV10", "program": "dft", "energy_above_hull_meV_per_atom": 67, "magnetic_order": "none"}, "notes_on_the_results": {"notes": ["By Löwdin's projections, In's p orbital along the axis of Vzz holds 0.61 electrons, and the two across it 0.59 each on average. These counts move charge from anions to cations, so they compare only between sites with like neighbours, and to about 0.03 electron. In our tests an imbalance of under 0.2 electron followed the gradient poorly."]}, "run_times": {"this_property": ["r²SCAN+rVV10 single point with electric field gradients (12 atoms, 120 k-points): 49 s on 4 vCPUs (Intel Xeon).", "r²SCAN+rVV10 single point (12 atoms, 120 k-points): 56 s on 4 vCPUs (Intel Xeon).", "Together these used 7.0 vCPU-minutes."]}}